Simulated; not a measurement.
{"material": "amorphous SiO₂/largely crystalline HfO₂ with an oxide layer of 50% La and 50% Zr, at 3.6×10¹⁴ cations/cm²", "family": "thinner and thicker dipole layers between amorphous silica and largely crystalline hafnia", "design": {"dopant": "La", "codopant": "Zr", "share": 50, "cations": 4}, "added_cations_1e14_per_cm2": {"La": 1.81, "Zr": 1.81}, "method": "Learned potentials made this structure. NEP89 quenched the two films, and PET-MAD relaxed them, and then, with every mass set to 25 u, melted the middle of the stack at 5000 K, held it at 3200 K for 4.5 ps, cooled it to 1400 K in 9 ps and then to 100 K, and relaxed it. r²SCAN at 500 eV (PAW, Γ point, dipole correction) then relaxed it for up to 12 steps, towards 0.12 eV/Å. Atoms tagged 0 stayed where the potentials put them, and those tagged 2 moved as one body. The undoped stacks' and crystalline oxides' values were calculated beforehand in the DFT code, with the same PAW files. A threshold shift is the vacuum step of a blank, which is the same stack with a layer of HfO₂, less this stack's. The blank's layer has as many cations as this one. What HSE06 adds to the blank is taken from a blank with eight. No cell was tested for whether bonds still join the silica to the hafnia.", "check_against_measurements": "At this dose the method failed its check. With La, Al and Y, mean shifts from the blank were 0.165 V off, where predicting no shift gives 0.166, though the three came out in the measured order. From the stack with no layer, which wasn't the check's zero, they were 0.05 V off. The measured values were interpolated or scaled from other doses, and the other elements and quantities are unchecked at this one. Measured with La alone, in other stacks: −55 mV for each 10¹⁴/cm² (Suarez-Segovia et al., IEEE Electron Device Letters), and −0.35 V from a cap of unknown dose (Sato et al., VLSI Symposium 2008). No measured shift was compared for Zr.", "limits": "There is no silicon channel, gate metal or fixed charge, and the layer was put at the interface by hand. The potentials have no explicit long-range electrostatics. PET-MAD's energies favour large dipoles more than r²SCAN's do, so it probably exaggerates differences between layers. The slab's free faces can set its gap. The melt's height is fixed by an assumed volume for each oxide, which the added thickness mostly repeats.", "note": "This is one small glass. Its step scatters from glass to glass by 0.6 to 1.2 V, depending on the layer, so only the mean of many is a prediction. A state's shares are as the DFT code divides it among the atoms, and another division would give other shares.", "zero_of_the_shifts": "The blank only adds HfO₂ to HfO₂, which should shift nothing, yet its vacuum step lies 0.21 ± 0.05 V from that of the stack with no layer, for an unknown cause. So the zero of these shifts is unsure by about that much, and those from the blank were mostly more negative than the measured ones.", "threshold_shift_of_all_cells_V": {"mean": -0.257, "standard_error": 0.071, "cells": 127, "mean_from_the_stack_with_no_layer": -0.046}, "r2SCAN": {"vacuum_step_hafnia_less_silica_eV": -1.129, "slab_gap_eV": 4.328, "highest_filled_state_shares": {"O": 0.91, "Si": 0.0, "Hf": 0.04, "La": 0.04, "Zr": 0.0}, "lowest_empty_state_shares": {"O": 0.27, "Si": 0.02, "Hf": 0.04, "La": 0.0, "Zr": 0.66}, "threshold_shift_V": -0.863, "largest_force_left_eV_per_angstrom": 0.493, "dopants": {"La": {"effective_coordination_number": 4.99, "oxygen_bond_angstrom": 2.367, "share_of_its_oxygens_on_Si": 0.55, "share_of_its_oxygens_on_Hf": 0.55}, "Zr": {"effective_coordination_number": 5.17, "oxygen_bond_angstrom": 2.093, "share_of_its_oxygens_on_Si": 0.5, "share_of_its_oxygens_on_Hf": 0.58}}, "Si_O_Si_bridges": 40, "oxygens_on_one_Si": 16, "O_O_bonds": 0}, "structure_from_the_learned_potentials": {"cell_angstrom": [10.5, 10.5, 28.0], "elements": "O O O Si O Si O Si O O O Si Si O Si O Si O O Si O O O Si Si O O O Si Si O Si O Si O Si O Si O Si O O Si O Si O O O O Si O O O O O O O O O O Si O Si O Si O O O O O Si O Hf Hf O Hf O O O O O O Hf O Hf Hf O Hf O Hf O O O O O Hf Hf Hf O O Hf O Hf O O O O Hf Hf O O O Hf O O O Hf O O Hf O O O Hf O O O O O O Hf O Hf O O O Hf O O Hf O O Hf O O O La O O O O Zr La O Zr", "tags": "11101001101000111110100100000011100101010110010010110101001111001000111022211212212212111122111211121212112121212212112221222121211121221212122111111111111", "positions_angstrom": [[2.579, 5.98, 10.027], [7.987, 7.641, 11.82], [4.568, 0.254, 9.87], [3.048, 6.274, 8.534], [5.74, 5.975, 10.038], [3.704, 4.766, 6.068], [3.866, 1.414, 7.579], [10.041, 0.188, 14.104], [10.322, 6.787, 14.061], [5.513, 8.206, 5.454], [6.49, 5.412, 12.692], [8.765, 9.824, 6.386], [5.03, 0.634, 8.396], [2.208, 0.648, 5.63], [0.522, 5.342, 13.615], [10.344, 9.909, 15.456], [5.658, 7.302, 9.056], [7.061, 9.63, 17.016], [8.232, 1.74, 10.004], [8.962, 6.721, 6.578], [4.075, 5.016, 11.937], [8.94, 5.704, 7.857], [10.147, 10.12, 5.542], [2.548, 4.964, 11.249], [7.987, 1.631, 8.373], [7.657, 6.452, 5.607], [0.04, 3.918, 9.015], [5.44, 9.821, 7.504], [5.764, 9.775, 5.897], [8.961, 4.293, 8.654], [5.252, 7.565, 11.966], [7.147, 9.843, 13.876], [4.297, 2.311, 16.389], [3.611, 1.467, 5.978], [2.461, 5.691, 5.466], [5.388, 5.98, 11.622], [8.666, 0.412, 7.576], [0.432, 0.419, 11.267], [1.766, 6.825, 7.712], [1.036, 0.102, 9.037], [6.324, 6.992, 7.651], [8.112, 4.273, 10.061], [6.591, 8.407, 11.464], [6.371, 1.542, 8.446], [6.106, 6.777, 6.046], [0.508, 10.432, 12.78], [8.414, 3.063, 7.724], [5.112, 5.533, 5.642], [3.269, 9.45, 13.828], [1.471, 6.856, 6.103], [6.426, 8.501, 9.856], [1.906, 10.497, 10.52], [4.819, 0.511, 5.302], [2.206, 3.52, 10.589], [8.879, 8.308, 6.983], [6.408, 9.773, 12.338], [3.632, 4.993, 7.689], [3.628, 3.132, 5.656], [9.536, 4.729, 13.13], [1.202, 1.694, 8.739], [2.996, 9.902, 15.322], [1.298, 5.972, 17.101], [1.202, 9.896, 6.048], [1.726, 8.403, 5.569], [7.509, 2.943, 10.882], [1.096, 9.805, 7.653], [4.09, 7.516, 8.732], [7.354, 10.024, 5.57], [5.892, 3.018, 11.113], [10.174, 10.272, 9.945], [0.904, 2.844, 9.866], [10.402, 6.494, 5.836], [4.161, 9.447, 22.264], [9.417, 9.442, 22.276], [5.307, 0.694, 22.698], [0.692, 0.751, 16.922], [2.204, 0.862, 15.301], [0.381, 2.442, 20.88], [9.197, 7.362, 17.759], [5.633, 5.946, 20.879], [5.303, 4.197, 22.693], [4.126, 4.316, 17.958], [4.157, 5.943, 22.263], [8.163, 2.442, 20.693], [8.788, 3.238, 14.291], [1.498, 0.694, 21.162], [6.87, 4.175, 19.098], [0.561, 7.942, 17.328], [3.958, 2.256, 13.293], [7.825, 5.95, 18.45], [0.384, 9.444, 20.881], [8.158, 5.946, 20.692], [10.089, 1.757, 14.536], [9.847, 2.104, 17.535], [1.703, 4.065, 19.033], [1.493, 7.693, 21.158], [5.62, 3.488, 13.127], [3.221, 2.421, 18.39], [7.009, 7.725, 19.114], [2.867, 0.699, 22.637], [2.931, 2.914, 14.984], [0.06, 7.688, 22.691], [2.865, 5.846, 18.536], [5.303, 7.694, 22.695], [6.806, 5.646, 16.794], [6.895, 2.532, 17.043], [8.121, 0.694, 22.655], [5.638, 4.104, 16.483], [4.158, 2.443, 22.266], [6.832, 3.499, 14.724], [2.906, 5.94, 20.675], [9.33, 4.47, 18.548], [1.494, 4.192, 21.159], [2.912, 9.455, 20.676], [4.676, 0.994, 18.535], [5.638, 9.447, 20.884], [8.171, 2.626, 18.607], [4.434, 4.333, 14.799], [2.864, 4.195, 22.632], [9.415, 2.44, 22.276], [0.378, 5.941, 20.876], [4.33, 9.998, 16.238], [8.118, 7.695, 22.649], [6.749, 4.195, 21.175], [0.06, 4.191, 22.694], [8.61, 10.376, 13.448], [2.911, 2.442, 20.675], [1.773, 2.775, 16.795], [2.864, 7.696, 22.627], [10.193, 9.746, 18.011], [8.227, 9.292, 18.51], [1.406, 4.337, 14.547], [9.412, 5.94, 22.275], [7.455, 0.717, 19.013], [8.117, 4.193, 22.649], [8.167, 9.452, 20.694], [0.279, 4.161, 17.217], [0.064, 0.691, 22.696], [1.905, 0.798, 18.601], [6.753, 0.695, 21.179], [2.054, 9.075, 16.456], [5.637, 2.444, 20.885], [6.748, 7.695, 21.176], [4.197, 7.125, 18.093], [7.405, 8.27, 14.335], [9.422, 4.358, 15.784], [3.75, 9.246, 18.472], [7.852, 2.799, 12.475], [1.454, 5.516, 12.28], [6.36, 0.446, 14.703], [1.623, 7.712, 18.99], [8.34, 6.727, 13.516], [3.967, 0.207, 12.02], [0.254, 2.042, 11.159], [5.9, 0.718, 16.798]]}, "structure_after_r2SCAN": {"cell_angstrom": [10.5, 10.5, 28.0], "elements": "O O O Si O Si O Si O O O Si Si O Si O Si O O Si O O O Si Si O O O Si Si O Si O Si O Si O Si O Si O O Si O Si O O O O Si O O O O O O O O O O Si O Si O Si O O O O O Si O Hf Hf O Hf O O O O O O Hf O Hf Hf O Hf O Hf O O O O O Hf Hf Hf O O Hf O Hf O O O O Hf Hf O O O Hf O O O Hf O O Hf O O O Hf O O O O O O Hf O Hf O O O Hf O O Hf O O Hf O O O La O O O O Zr La O Zr", "tags": "11101001101000111110100100000011100101010110010010110101001111001000111022211212212212111122111211121212112121212212112221222121211121221212122111111111111", "positions_angstrom": [[2.501, 5.995, 10.005], [7.836, 7.446, 12.059], [4.586, 0.189, 9.835], [3.048, 6.274, 8.534], [5.66, 5.926, 10.0], [3.704, 4.766, 6.068], [3.866, 1.414, 7.579], [10.182, -0.221, 14.098], [9.911, 6.325, 14.002], [5.513, 8.206, 5.454], [6.362, 5.392, 12.613], [8.765, 9.824, 6.386], [5.03, 0.634, 8.396], [2.208, 0.648, 5.63], [0.377, 5.044, 13.531], [10.764, 9.257, 15.164], [5.661, 7.282, 9.064], [7.587, 9.914, 16.483], [8.278, 1.708, 9.978], [8.962, 6.721, 6.578], [3.978, 5.002, 11.88], [8.94, 5.704, 7.857], [10.147, 10.12, 5.542], [2.467, 4.953, 11.207], [7.987, 1.631, 8.373], [7.657, 6.452, 5.607], [0.04, 3.918, 9.015], [5.44, 9.821, 7.504], [5.764, 9.775, 5.897], [8.961, 4.293, 8.654], [5.15, 7.558, 11.913], [7.182, 9.834, 13.848], [4.664, 2.415, 16.137], [3.611, 1.467, 5.978], [2.461, 5.691, 5.466], [5.26, 5.977, 11.568], [8.666, 0.412, 7.576], [0.469, 0.371, 11.239], [1.766, 6.825, 7.712], [1.025, 0.102, 9.017], [6.324, 6.992, 7.651], [8.148, 4.254, 10.074], [6.592, 8.309, 11.526], [6.371, 1.542, 8.446], [6.106, 6.777, 6.046], [0.606, 10.352, 12.727], [8.414, 3.063, 7.724], [5.112, 5.533, 5.642], [3.5, 9.367, 13.716], [1.471, 6.856, 6.103], [6.489, 8.411, 9.9], [1.933, 10.486, 10.457], [4.819, 0.511, 5.302], [2.202, 3.5, 10.532], [8.879, 8.308, 6.983], [6.453, 9.737, 12.313], [3.632, 4.993, 7.689], [3.628, 3.132, 5.656], [9.792, 3.964, 12.978], [1.16, 1.689, 8.704], [3.332, 9.977, 15.163], [1.492, 6.143, 16.668], [1.202, 9.896, 6.048], [1.726, 8.403, 5.569], [7.534, 2.903, 10.818], [1.096, 9.805, 7.653], [4.09, 7.516, 8.732], [7.354, 10.024, 5.57], [5.915, 3.057, 10.959], [10.185, 10.231, 9.938], [0.886, 2.826, 9.849], [10.402, 6.494, 5.836], [4.398, 9.656, 21.825], [9.655, 9.651, 21.837], [5.545, 0.903, 22.259], [1.004, 0.844, 16.71], [2.491, 0.906, 15.096], [0.618, 2.651, 20.44], [9.429, 7.569, 17.386], [5.87, 6.155, 20.44], [5.541, 4.405, 22.254], [4.336, 4.409, 17.677], [4.394, 6.152, 21.824], [8.401, 2.651, 20.254], [8.799, 2.828, 14.255], [1.736, 0.903, 20.722], [7.05, 4.42, 18.537], [0.783, 8.084, 16.828], [4.072, 2.272, 13.148], [8.068, 6.176, 17.984], [0.621, 9.652, 20.442], [8.396, 6.154, 20.253], [10.125, 1.249, 14.849], [10.248, 2.232, 17.457], [1.886, 4.292, 18.624], [1.73, 7.901, 20.718], [5.76, 3.431, 12.965], [3.535, 2.522, 18.118], [7.206, 7.953, 18.648], [3.104, 0.907, 22.197], [3.186, 3.014, 14.808], [0.298, 7.897, 22.252], [3.043, 6.022, 18.12], [5.54, 7.903, 22.255], [7.18, 5.892, 16.148], [7.27, 2.683, 16.612], [8.359, 0.903, 22.215], [5.907, 4.274, 16.273], [4.395, 2.652, 21.826], [7.028, 3.825, 14.483], [3.144, 6.149, 20.235], [9.559, 4.728, 18.103], [1.732, 4.401, 20.719], [3.149, 9.664, 20.237], [4.945, 1.081, 18.285], [5.876, 9.656, 20.445], [8.509, 2.867, 18.188], [4.582, 4.455, 14.672], [3.101, 4.404, 22.193], [9.652, 2.648, 21.836], [0.616, 6.15, 20.436], [4.736, 10.108, 15.97], [8.355, 7.903, 22.21], [6.986, 4.403, 20.736], [0.298, 4.4, 22.254], [8.746, 10.016, 13.452], [3.148, 2.65, 20.236], [2.092, 2.816, 16.572], [3.102, 7.905, 22.187], [10.469, 9.897, 17.688], [8.519, 9.482, 18.096], [1.456, 4.317, 14.587], [9.65, 6.149, 21.836], [7.626, 0.91, 18.552], [8.354, 4.402, 22.21], [8.404, 9.66, 20.254], [0.6, 4.25, 16.801], [0.302, 0.9, 22.257], [2.14, 0.973, 18.4], [6.99, 0.904, 20.739], [2.457, 9.252, 16.371], [5.875, 2.653, 20.446], [6.985, 7.904, 20.737], [4.508, 7.123, 17.608], [7.104, 8.28, 14.414], [9.537, 4.018, 15.592], [4.146, 9.237, 18.166], [7.745, 2.586, 12.416], [1.364, 5.422, 12.264], [6.654, 0.744, 14.442], [1.93, 7.843, 18.582], [7.869, 6.536, 13.88], [4.003, 0.183, 11.936], [0.287, 1.99, 11.15], [6.233, 0.896, 16.611]]}, "run_times": ["melt and quench of 2 cells with the learned potential PET-MAD, 64 runs (155 atoms): 3,767 to 5,596 s each on 4 vCPUs (AMD EPYC, Intel Xeon).", "r²SCAN relaxation, 128 runs (155 atoms): 109 to 782 s each on 16 vCPUs (AMD EPYC, Intel Xeon).", "HSE06 single point, 3 runs (155 atoms): 532 to 714 s each on 16 vCPUs (AMD EPYC, Intel Xeon)."]}